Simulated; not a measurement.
{"formula": "Rb2Nb3Cl9", "space_group": "C2/m", "property": "lattice thermal conductivity", "of": {"temperature_K": 300}, "method": {"name": "the phonons' Boltzmann equation with three-phonon, four-phonon and isotope scattering, and wave-like tunnelling between branches, on forces from r²SCAN+rVV10", "program": "The DFT code, phono3py 4.13 and FourPhonon 1.3, with our own scripts for the force constants", "known_error": "In our test of r²SCAN near 300 K on 44 crystals that are bonded in three dimensions, it lay typically 13% above single crystals' measured values and 50% above polycrystals', and one in ten was off by a factor of 2."}, "notes": ["The crystal is taken as perfectly ordered, and any mixing of its elements on one kind of site, as in a solid solution, would usually lower the conductivity, and greatly if their masses differ widely.", "The conductivity is a mean over directions, for the perfect lattice as it is at 0 K, whether or not that survives to this temperature.", "The force constants were fitted to the forces in 70 randomly displaced supercells, with Born charges found by perturbation theory with r²SCAN.", "The strongest bonds set the cubic forces' share, which says little of a loosely held atom.", "The carriers' medians are weighted by the heat that each mode carries, and that of the free path needn't be the product of the other two. These medians follow whichever modes still carry the heat, so more scattering can raise them.", "Branches are counted from the lowest at each wavevector.", "The phonons' mesh has 210 wavevectors, and a listed mode's share of the heat is that of all its equivalent wavevectors together. The modes nearest Γ also stand for the longer waves that the mesh misses, so their shares, and those of the lowest frequencies, depend on the mesh.", "Tunnelling between branches is in the conductivity, and is left out of the shares of the heat and of the medians.", "An element's sites are numbered in the order in which the structure lists them.", "Wavevectors q are in the reciprocal axes of the conventional cell.", "The remaining notes are on the crystal's structure and ground state.", "The gap of a halide in r²SCAN+rVV10 is typically 25 to 35% too narrow, by our tests."], "caution": "Some of these results are doubtful; see the notes after them.", "structure": {"cell": {"a": 10.658, "b": 16.055, "c": 9.654, "beta": 117.75}, "sites": [["Rb", "8j", 0.0988, 0.1551, 0.322], ["Nb", "4i", 0.3973, 0, 0.1376], ["Nb", "8j", 0.1367, 0.4091, 0.1413], ["Cl", "4g", 0, 0.2849, 0], ["Cl", "4i", 0.1738, 0, 0.6653], ["Cl", "4i", 0.2683, 0, 0.3039], ["Cl", "8j", 0.0399, 0.3918, 0.3262], ["Cl", "8j", 0.1914, 0.2056, 0.681], ["Cl", "8j", 0.218, 0.1083, 0.9953]], "relaxed_in": "r²SCAN+rVV10", "starting_structure": "a calculated one from the Materials Project"}, "values": {"conductivity_W_per_m_K": 0.45, "conductivity_by_axis_W_per_m_K": {"a": 0.54, "b": 0.3, "c": 0.46}, "principal_conductivities_W_per_m_K": [0.3, 0.46, 0.58], "isotopically_pure_conductivity_W_per_m_K": 0.45, "conductivity_in_100_nm_grains_W_per_m_K": 0.4, "conductivity_by_axis_within_one_100_nm_grain_W_per_m_K": {"a": 0.49, "b": 0.28, "c": 0.4}, "frequency_below_which_heat_is_carried_in_100_nm_grains_cm-1": {"50%": 22, "90%": 78}, "percent_of_heat_by_the_lowest_three_branches_in_100_nm_grains": 67, "lattice_thermal_diffusivity_mm2_per_s": 0.3, "isochoric_heat_capacity_MJ_per_m3_K": 1.47, "heat_carriers": {"median_free_path_nm": 9.2, "median_speed_km_per_s": 1.3, "median_lifetime_ps": 5.9, "percent_of_heat_capacity_that_carries_half_the_heat": 0.83}, "frequency_below_which_heat_is_carried_cm-1": {"50%": 20, "90%": 71}, "percent_of_heat_by_frequency_cm-1": {"0 to 20": 50, "20 to 40": 29, "40 to 60": 9, "60 to 80": 5, "80 to 100": 1, "100 to 120": 1, "120 to 140": 0, "140 to 160": 0, "160 to 180": 0, "over 180": 5}, "percent_of_heat_by_branch": {"1": 20, "2": 31, "3": 20, "4": 4, "5": 4, "6": 4, "7 to 84": 16}, "modes_that_carry_the_most_heat": [{"branch": 2, "at": "q = (1/5, 0, −1/7)", "equivalent_wavevectors": 2, "frequency_cm-1": 10, "speed_km_per_s": 2.0, "lifetime_ps": 32, "percent_of_heat": 3.8}, {"branch": 3, "at": "q = (0, 0, 1/7)", "equivalent_wavevectors": 2, "frequency_cm-1": 18, "speed_km_per_s": 3.0, "lifetime_ps": 15, "percent_of_heat": 3.5}, {"branch": 3, "at": "q = (1/5, 0, −1/7)", "equivalent_wavevectors": 2, "frequency_cm-1": 19, "speed_km_per_s": 2.7, "lifetime_ps": 15, "percent_of_heat": 3.4}, {"branch": 2, "at": "q = (0, 0, 1/7)", "equivalent_wavevectors": 2, "frequency_cm-1": 7, "speed_km_per_s": 1.2, "lifetime_ps": 66, "percent_of_heat": 2.6}, {"branch": 2, "at": "q = (1/5, 0, 0)", "equivalent_wavevectors": 2, "frequency_cm-1": 12, "speed_km_per_s": 2.0, "lifetime_ps": 20, "percent_of_heat": 2.5}, {"branch": 2, "at": "q = (1/5, 1/3, 0)", "equivalent_wavevectors": 4, "frequency_cm-1": 15, "speed_km_per_s": 1.8, "lifetime_ps": 14, "percent_of_heat": 2.5}, {"branch": 1, "at": "q = (0, 1/3, 1/7)", "equivalent_wavevectors": 4, "frequency_cm-1": 11, "speed_km_per_s": 1.5, "lifetime_ps": 17, "percent_of_heat": 2.2}, {"branch": 3, "at": "q = (1/5, 0, 0)", "equivalent_wavevectors": 2, "frequency_cm-1": 21, "speed_km_per_s": 2.8, "lifetime_ps": 8.9, "percent_of_heat": 2.2}], "heat_capacity_weighted_anharmonic_linewidth_percent_of_frequency": 3.3, "cubic_forces_at_classical_thermal_displacements_percent_of_harmonic": 18, "four_phonon_percent_of_heat_carrying_phonons_scattering": 14, "tunnelling_percent_of_conductivity": 28}, "ground_state": {"method": "r²SCAN+rVV10", "program": "dft", "energy_above_hull_meV_per_atom": 0, "magnetic_order": "none"}, "notes_on_the_results": {"notes": ["The direction of the lowest principal value lies along b.", "The conductivity would be 15% higher without four-phonon scattering, and 1% lower in the relaxation-time approximation.", "Our own correction for the longest sound waves, which phono3py's mesh samples poorly, gives 11% of the conductivity.", "The grains' walls are taken to scatter every phonon. The conductivity in grains includes 0.13 W/(m K) of tunnelling, which was calculated again with the walls' scattering added to the modes' widths. The values by axis within one grain include tunnelling.", "Tunnelling isn't calculated again for the mean values without four-phonon scattering and with one isotope of each element, but is held at 0.12 W/(m K).", "By the fitted force constants, the lowest optical mode at Γ is 35 cm⁻¹, with 56% of its kinetic energy on Rb and 35% on Cl (16% on Cl5); and the lowest mode of the waves that double the cell, at q = (1/2, 1/2, 1/2), is 12 cm⁻¹, with 47% of its kinetic energy on Cl (12% on Cl3 and 11% on Cl5), 41% on Rb and 12% on Nb. Under 40 cm⁻¹ the fit can be off by tens of cm⁻¹, and can hide a weak instability. A mode can be low because its atoms are heavy, so these shares needn't show which atom is held most loosely.", "In its harmonic spectrum, by frozen waves, a mode at Γ or on the zone's boundary is too soft, beside the calculation's noise, to be sure of its frequency or that it's real."]}, "run_times": {"this_property": ["Drawing of randomly displaced supercells: 3 s on 4 vCPUs (Intel Xeon).", "r²SCAN+rVV10 single point, 74 runs: from 17 s (84 atoms, 4 k-points) to 2.3 min (140 atoms, 2×2×2 k-mesh) on 16 vCPUs (Intel Xeon), summing to 55 min.", "r²SCAN DFPT permittivity and Born charges with their ground state (28 atoms, 36 k-points, further k-points of its own for the field's response): 45 s on 16 vCPUs (Intel Xeon).", "phono3py and FourPhonon, phonon Boltzmann transport with three-phonon scattering and randomly sampled four-phonon processes, after a fit of force constants to given forces (28 atoms, 210 three-phonon q-points): 7.6 min on 16 vCPUs (AMD EPYC).", "Together these used 17 vCPU-hours."]}}